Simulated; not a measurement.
{"formula": "Ag2PbAuBr8", "space_group": "P2/m", "property": "Bader charges", "method": {"name": "r²SCAN+rVV10, with Bader's analysis of the density", "program": "our DFT code", "known_error": "In our tests on over 100 crystals, our DFT code's and VASP's mean charges of an element differed by 0.01 e in the median, and by about 0.3 e at most, in perchlorates, where our DFT code's match a calculation with all the electrons."}, "notes": ["Sites are numbered by element in the order of the structure's list, and are given only where an element's atoms differ by 0.05 e or more.", "A Bader charge is not an oxidation state: in a salt it's usually smaller, and in an alloy it also counts how the atoms share the space.", "Our own script averages the atoms' charges, and gives any maximum of the density on a bond between two like atoms of a non-metal or metalloid to those atoms.", "Electrons between the atoms, as in an electride, count as an atom's unless the density has a maximum there.", "The values leave out spin–orbit coupling.", "The remaining notes are on the crystal's structure and ground state.", "Without a U, r²SCAN+rVV10 can turn an insulating oxide or halide with moments into a metal.", "r²SCAN+rVV10 can give a metal moments that are too large, or that the real one lacks, and can choose the wrong order."], "caution": "The crystal's structure or ground state is in some doubt; see the notes after the results.", "values": {"mean_charges_e": {"Ag": 0.61, "Pb": 1.19, "Au": 0.56, "Br": -0.37}, "charges_of_unlike_sites_e": {"Br1": -0.49, "Br2": -0.38, "Br3": -0.31}, "mean_basin_volumes_Å3": {"Ag": 19.4, "Pb": 25.7, "Au": 19.6, "Br": 34.7}}, "structure": {"cell": {"a": 6.309, "b": 8.08, "c": 7.151, "beta": 89.95}, "sites": [["Ag", "2i", 0, 0.2596, 0], ["Pb", "1g", 0.5, 0, 0.5], ["Au", "1h", 0.5, 0.5, 0.5], ["Br", "2m", 0.2055, 0, 0.1622], ["Br", "2n", 0.2355, 0.5, 0.1415], ["Br", "4o", 0.2591, 0.2901, 0.6463]], "relaxed_in": "r²SCAN+rVV10", "starting_structure": "a calculated one from the Alexandria database"}, "ground_state": {"method": "r²SCAN+rVV10", "program": "our DFT code", "energy_above_hull_meV_per_atom": 82, "magnetic_order": "ferromagnetic", "kind_of_order_is_decided_in_this_method": false}, "notes_on_the_results": {"notes": ["The remaining notes are on the crystal's structure and ground state.", "The crystal's strongest bonds, judged by their lengths, formed layers before its relaxation, and now form a three-dimensional network.", "The magnetic order is undecided, since the lowest states are too close to rank with confidence."]}, "run_times": {"this_property": ["Our DFT code, r²SCAN+rVV10 single point with Bader charges (12 atoms, 256 k-points, spin-polarised): 80 s on 16 vCPUs (Intel Xeon)."]}}